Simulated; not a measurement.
{"formula": "AgCuGeSe3", "space_group": "Cc", "property": "Seebeck coefficient against doping and temperature", "of": {"carriers": "holes"}, "method": {"name": "Boltzmann equation at a constant relaxation time, on HSE06's bands with spin–orbit coupling, as our own script fitted them to its levels and r²SCAN's", "program": "The DFT code and BoltzTraP2 26.3.1", "known_error": "In our tests on five undoped semimetals at 300 K, it had the wrong sign in two, and missed the measured coefficients by 8 to 79 μV/K, while it gave another, Fe₂VAl, a false gap of about 1 eV. In later tests with the DFT code on ScAs and WSi₂, whose bands overlap by over 1 eV, it had the right signs, and missed their small coefficients by up to 7 μV/K. In our tests on 16 doped crystals with gaps under 1 eV in r²SCAN, it missed 66 measured coefficients by 20 μV/K in the median, and nine in ten by under 70."}, "notes": ["BoltzTraP2 interpolated the bands from 419 k-points that symmetry leaves distinct, and misses further points near the edges by about 3 meV.", "The undoped values hang on the gap, and the coefficient above all on the assumption that electrons and holes have the same relaxation time. At 300 K they hold only for a perfect crystal, since a real one's defects can outnumber so few carriers.", "Each mass is that of one parabolic band with as many holes and the same conductivity or Seebeck coefficient. Those are of the holes alone, and count the undoped crystal's own among them.", "The values without an axis are for grains of all orientations side by side. In so low a symmetry the axes are the conductivity's principal ones, which are found anew at each doping and temperature.", "While one sign of carrier conducts, the coefficient depends on how the relaxation time changes with energy, and not on its length. The second set of values has scattering in proportion to the density of states, which in doped crystals missed measurements by more, nearly always falling short, and sometimes had the wrong sign.", "The highest power factor is sought among the dopings of 10¹⁷ to 10²¹ per cm³ that give the coefficient the carriers' own sign, and leave the Fermi level within 0.5 eV of the gap.", "Doping only moves the Fermi level in the static crystal's bands, which is crude at 10²¹ per cm³. Phonon drag and polarons are left out, and whether the crystal can be so doped or so heated isn't calculated.", "The remaining notes are on the crystal's structure and ground state.", "r²SCAN puts Cu's and Ag's filled d levels too high, so such a compound's gap is typically 0.6 to 1.1 eV too narrow, and can close."], "caution": "Some of these results are doubtful; see the notes after them.", "structure": {"cell": {"a": 7.029, "b": 12.172, "c": 7.079, "beta": 111.36}, "sites": [["Ag", "4a", 0, 0.2505, 0], ["Cu", "4a", -0.0023, 0.0849, 0.4864], ["Ge", "4a", 0.0222, 0.417, 0.5151], ["Se", "4a", 0.3703, 0.0724, 0.6349], ["Se", "4a", 0.3823, 0.4305, 0.6252], ["Se", "4a", 0.4028, 0.2474, 0.103]], "relaxed_in": "r²SCAN", "starting_structure": "a calculated one from the Materials Project"}, "values": {"net_doping_per_cm3": [1e+18, 1e+19, 1e+20, 1e+21], "seebeck_coefficient_microvolt_per_K": {"300 K": [491, 302, 152, 43], "600 K": [327, 419, 237, 84], "900 K": [-102, 302, 288, 118]}, "seebeck_coefficient_with_scattering_by_density_of_states_microvolt_per_K": {"300 K": [370, 186, 72, 11], "600 K": [-382, 186, 147, 31], "900 K": [-221, -272, 118, 53]}, "seebeck_coefficient_by_axis_microvolt_per_K": {"best conducting": {"300 K": [492, 303, 149, 34], "600 K": [429, 413, 228, 68], "900 K": [-12, 354, 274, 100]}, "second": {"300 K": [491, 305, 168, 58], "600 K": [192, 440, 263, 107], "900 K": [-169, 241, 315, 143]}, "third": {"300 K": [475, 288, 155, 82], "600 K": [13, 438, 274, 134], "900 K": [-212, 146, 336, 167]}}, "conductivity_over_relaxation_time_1e18_per_ohm_m_s": {"300 K": [0.053, 0.51, 4.4, 33], "600 K": [0.059, 0.41, 3.9, 30], "900 K": [0.41, 0.45, 3.4, 27]}, "conductivity_over_relaxation_time_by_axis_1e18_per_ohm_m_s": {"best conducting": {"300 K": [0.12, 1.2, 10, 69], "600 K": [0.12, 0.94, 8.8, 61], "900 K": [0.6, 0.89, 7.2, 52]}, "second": {"300 K": [0.023, 0.22, 1.9, 19], "600 K": [0.034, 0.2, 1.9, 19], "900 K": [0.33, 0.27, 1.9, 17]}, "third": {"300 K": [0.013, 0.12, 0.95, 11], "600 K": [0.024, 0.1, 0.99, 11], "900 K": [0.29, 0.18, 1.1, 11]}}, "undoped_seebeck_coefficient_microvolt_per_K": {"300 K": -462, "600 K": -228, "900 K": -148}, "undoped_seebeck_coefficient_with_scattering_by_density_of_states_microvolt_per_K": {"300 K": -689, "600 K": -324, "900 K": -205}, "undoped_seebeck_coefficient_by_axis_microvolt_per_K": {"best conducting": {"300 K": -291, "600 K": -124, "900 K": -77}, "second": {"300 K": -598, "600 K": -300, "900 K": -198}, "third": {"300 K": -664, "600 K": -342, "900 K": -226}}, "undoped_conductivity_over_relaxation_time_1e18_per_ohm_m_s": {"300 K": 0.00044, "600 K": 0.071, "900 K": 0.46}, "undoped_conductivity_over_relaxation_time_by_axis_1e18_per_ohm_m_s": {"best conducting": {"300 K": 0.00066, "600 K": 0.1, "900 K": 0.65}, "second": {"300 K": 0.00034, "600 K": 0.057, "900 K": 0.38}, "third": {"300 K": 0.00033, "600 K": 0.055, "900 K": 0.35}}, "undoped_carriers_of_each_sign_per_cm3": {"300 K": 1300000000000000.0, "600 K": 2.5e+17, "900 K": 2.2e+18}, "fermi_level_below_the_valence_band_top_eV": {"300 K": [-0.07, -0.01, 0.07, 0.24], "600 K": [-0.23, -0.11, 0.02, 0.22], "900 K": [-0.33, -0.23, -0.04, 0.19]}, "conductivity_mass_in_electron_masses": {"300 K": [0.53, 0.55, 0.64, 0.86], "600 K": [0.68, 0.69, 0.72, 0.93], "900 K": [0.82, 0.82, 0.84, 1.1]}, "seebeck_mass_in_electron_masses": {"300 K": [0.98, 1.0, 1.3, 1.5], "600 K": [1.3, 1.4, 1.4, 1.5], "900 K": [1.4, 1.4, 1.5, 1.5]}, "highest_power_factor_over_relaxation_time_1e10_W_per_m_K2_s": {"300 K": 11, "600 K": 27, "900 K": 41}, "doping_at_that_power_factor_per_cm3": {"300 K": 2e+20, "600 K": 3e+20, "900 K": 5e+20}, "seebeck_coefficient_at_that_power_factor_microvolt_per_K": {"300 K": 112, "600 K": 149, "900 K": 163}, "gap_of_these_bands_eV": 0.41}, "ground_state": {"method": "r²SCAN", "program": "dft", "energy_above_hull_meV_per_atom": 20, "magnetic_order": "none"}, "notes_on_the_results": {"notes": ["The bands are r²SCAN's, corrected by a fit to HSE06's own levels at 63 k-points. Near the edges the fit misses a point that is left out of it by about 20 meV, on average.", "The bands have a gap of 0.41 eV, against a gap of 0.06 eV in r²SCAN with spin–orbit coupling. HSE06 was made self-consistent on a thin k-mesh, which can widen a narrow gap by about 0.05 eV.", "Within 0.3 eV of their top, the valence bands have maxima at a point near k = (0.06, 0, −0.03) (one valley, in one spin–orbit branch), at a point near k = (0.03, 0.06, −0.02) (one valley, in one spin–orbit branch, 0.02 eV lower) and at a point near k = (0.03, 0, 0) (one valley, in one spin–orbit branch, 0.13 eV lower). Here k is in the reciprocal axes of the conventional cell. Near the valence band's top the fit misses one of HSE06's own levels by 92 meV, so a valley there may be only the fit's, and the holes' masses and coefficients may be well off. Valleys with a barrier of under 15 meV between them count as one. Where the coupling parts the spins, a valley that is named for a point may lie beside it.", "The undoped crystal's own electrons and holes change the coefficient by 10 μV/K or more up to 10¹⁸ per cm³ at 600 K and up to 10¹⁹ at 900 K, and the second set's often at heavier doping and lower temperature too. Those values, of which some even have their sign reversed, hang on the gap, and on giving electrons and holes the same relaxation time."]}, "run_times": {"this_property": ["r²SCAN+SOC single point with band energies, 10 runs (12 atoms, 4×4×4 k-mesh): from 29 s (bands at 9 k-points) to 75 s (bands at 76 k-points) on 16 vCPUs (AMD EPYC), summing to 9.1 min.", "Gaussian-process model of a hybrid's correction to the bands, 5 runs: 3 to 6 s each on 4 vCPUs, summing to 18 s.", "HSE06+SOC single point with band energies, 9 runs (12 atoms, 20 k-points, bands at 6 k-points, light settings): 1.8 to 2.6 min each on 32 vCPUs (AMD EPYC), summing to 19 min.", "BoltzTraP2, band interpolation and Boltzmann transport (12 atoms, 14 bands, 419 irreducible k-points): 18 s on 4 vCPUs (Intel Xeon).", "BoltzTraP2, band interpolation and search for valleys (12 atoms, 14 bands, 419 irreducible k-points): 15 s on 4 vCPUs (Intel Xeon).", "Together these used 13 vCPU-hours."]}}